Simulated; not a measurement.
{"series": "Core levels after adsorption of the compounds MCp(NMe2)3 on bare Cu(111)", "what_changes": "the central atom M", "about": "These values are gathered from the members' own records, and the series may have further members that aren't given here. A pair of members is compared in the methods that have both. The methods disagree on it if two put it in opposite orders, each by more than any stated margin, and it's otherwise too close to tell if one is within that margin. Signs are counted likewise. A percentage is null where the mean size is within the margin. Agreement between methods doesn't show that they're right.", "quantities": [{"quantity": "shift of the named atom's line from the free molecule's, in eV", "methods_and_checks": ["Plane-wave PAW DFT in VASP 6.6.1, as the difference of total energies with and without a core hole, corrected on a surface for the hole's periodic images. Each functional takes the same structure, which r²SCAN+rVV10 in our DFT code relaxed, mostly from a learned potential's proposal. Each element's binding energies are tied to one measured line, so the functionals' agreement on their size shows little, and it's their changes between members that test them. The runs have a frozen core, and on our test molecules r²SCAN's 2p shifts of Al, Si, P and S were on average 6 to 7% larger than all-electron PySCF's, by up to 0.6 eV, and some metals' were off by as large a share or more. A small shift whose initial- and final-state parts nearly cancel can be off by a larger one. A member with unlike atoms of an element gives the sort that its note names. Unless the quantity names an element, that atom can be of another element from one member to the next, as the one that binds comes first. Outside metals each face has its own zero, its vacuum level, so a change of binding energy between faces includes that of their potentials, and spectra wouldn't show it as it stands. Members can differ in their site and coverage, and their own records have the known errors."], "members": [{"member": "ZrCp(NMe2)3", "note": "3d5/2 of Zr in ZrCp(NMe2)3, bonded to 3 N and 5 C; counted from free ZrCp(NMe2)3's Zr bonded to 3 N and 5 C; its sort is unchecked against measurements", "r²SCAN": 0.27, "RPBE": 0.08, "PBEsol": 0.33}, {"member": "HfCp(NMe2)3", "note": "4f7/2 of Hf in HfCp(NMe2)3, bonded to 3 N and 5 C; counted from free HfCp(NMe2)3's Hf bonded to 3 N and 5 C; its sort is unchecked against measurements", "r²SCAN": 0.61, "RPBE": 0.43, "PBEsol": 0.64}], "agreement": {"margin": 0.1, "all methods": {"on_each_member's_sign": {"agree": 1, "disagree": 0, "too_close_to_tell": 1}, "on_each_pair's_order": {"agree": 1, "disagree": 0}}, "RPBE against r²SCAN": {"on_each_member's_sign": {"agree": 1, "disagree": 0, "too_close_to_tell": 1}, "on_each_pair's_order": {"agree": 1, "disagree": 0}, "mean_difference": -0.185, "mean_absolute_difference_as_percent_of_the_mean_size": 42.0, "mean_absolute_difference_in_changes_between_members_as_percent_of_their_mean_size": 2.9}, "PBEsol against r²SCAN": {"on_each_member's_sign": {"agree": 2, "disagree": 0}, "on_each_pair's_order": {"agree": 1, "disagree": 0}, "mean_difference": 0.045, "mean_absolute_difference_as_percent_of_the_mean_size": 10.2, "mean_absolute_difference_in_changes_between_members_as_percent_of_their_mean_size": 8.8}}}, {"quantity": "N 1s binding energy from the Fermi level, in eV", "methods_and_checks": ["Plane-wave PAW DFT in VASP 6.6.1, as the difference of total energies with and without a core hole, corrected on a surface for the hole's periodic images. Each functional takes the same structure, which r²SCAN+rVV10 in our DFT code relaxed, mostly from a learned potential's proposal. Each element's binding energies are tied to one measured line, so the functionals' agreement on their size shows little, and it's their changes between members that test them. The runs have a frozen core, and on our test molecules r²SCAN's 2p shifts of Al, Si, P and S were on average 6 to 7% larger than all-electron PySCF's, by up to 0.6 eV, and some metals' were off by as large a share or more. A small shift whose initial- and final-state parts nearly cancel can be off by a larger one. A member with unlike atoms of an element gives the sort that its note names. Unless the quantity names an element, that atom can be of another element from one member to the next, as the one that binds comes first. Outside metals each face has its own zero, its vacuum level, so a change of binding energy between faces includes that of their potentials, and spectra wouldn't show it as it stands. Members can differ in their site and coverage, and their own records have the known errors."], "members": [{"member": "ZrCp(NMe2)3", "note": "1s of N in ZrCp(NMe2)3, bonded to 2 C and Zr, and to Cu of the surface; its sort is unchecked against measurements", "r²SCAN": 398.44, "RPBE": 398.47, "PBEsol": 398.58}, {"member": "HfCp(NMe2)3", "note": "1s of N in HfCp(NMe2)3, bonded to 2 C and Hf, and to Cu of the surface; its sort is unchecked against measurements", "r²SCAN": 398.55, "RPBE": 398.58, "PBEsol": 398.68}], "agreement": {"margin": 0.1, "all methods": {"on_each_member's_sign": {"agree": 2, "disagree": 0}, "on_each_pair's_order": {"agree": 0, "disagree": 0, "too_close_to_tell": 1}}, "RPBE against r²SCAN": {"on_each_member's_sign": {"agree": 2, "disagree": 0}, "on_each_pair's_order": {"agree": 1, "disagree": 0}, "mean_difference": 0.03, "mean_absolute_difference_as_percent_of_the_mean_size": 0.0, "mean_absolute_difference_in_changes_between_members_as_percent_of_their_mean_size": 0.0}, "PBEsol against r²SCAN": {"on_each_member's_sign": {"agree": 2, "disagree": 0}, "on_each_pair's_order": {"agree": 0, "disagree": 0, "too_close_to_tell": 1}, "mean_difference": 0.135, "mean_absolute_difference_as_percent_of_the_mean_size": 0.0, "mean_absolute_difference_in_changes_between_members_as_percent_of_their_mean_size": 9.1}}}, {"quantity": "C 1s binding energy from the Fermi level, in eV", "methods_and_checks": ["Plane-wave PAW DFT in VASP 6.6.1, as the difference of total energies with and without a core hole, corrected on a surface for the hole's periodic images. Each functional takes the same structure, which r²SCAN+rVV10 in our DFT code relaxed, mostly from a learned potential's proposal. Each element's binding energies are tied to one measured line, so the functionals' agreement on their size shows little, and it's their changes between members that test them. The runs have a frozen core, and on our test molecules r²SCAN's 2p shifts of Al, Si, P and S were on average 6 to 7% larger than all-electron PySCF's, by up to 0.6 eV, and some metals' were off by as large a share or more. A small shift whose initial- and final-state parts nearly cancel can be off by a larger one. A member with unlike atoms of an element gives the sort that its note names. Unless the quantity names an element, that atom can be of another element from one member to the next, as the one that binds comes first. Outside metals each face has its own zero, its vacuum level, so a change of binding energy between faces includes that of their potentials, and spectra wouldn't show it as it stands. Members can differ in their site and coverage, and their own records have the known errors."], "members": [{"member": "ZrCp(NMe2)3", "note": "1s of C in ZrCp(NMe2)3, bonded to 3 H and N; its sort is unchecked against measurements", "r²SCAN": 285.53, "RPBE": 285.49, "PBEsol": 285.42}, {"member": "HfCp(NMe2)3", "note": "1s of C in HfCp(NMe2)3, bonded to 3 H and N; its sort is unchecked against measurements", "r²SCAN": 285.63, "RPBE": 285.59, "PBEsol": 285.51}], "agreement": {"margin": 0.1, "all methods": {"on_each_member's_sign": {"agree": 2, "disagree": 0}, "on_each_pair's_order": {"agree": 0, "disagree": 0, "too_close_to_tell": 1}}, "RPBE against r²SCAN": {"on_each_member's_sign": {"agree": 2, "disagree": 0}, "on_each_pair's_order": {"agree": 0, "disagree": 0, "too_close_to_tell": 1}, "mean_difference": -0.04, "mean_absolute_difference_as_percent_of_the_mean_size": 0.0, "mean_absolute_difference_in_changes_between_members_as_percent_of_their_mean_size": 0.0}, "PBEsol against r²SCAN": {"on_each_member's_sign": {"agree": 2, "disagree": 0}, "on_each_pair's_order": {"agree": 0, "disagree": 0, "too_close_to_tell": 1}, "mean_difference": -0.115, "mean_absolute_difference_as_percent_of_the_mean_size": 0.0, "mean_absolute_difference_in_changes_between_members_as_percent_of_their_mean_size": 10.0}}}, {"quantity": "shift from the substrate's own line, of a surface atom that the species has changed, in eV", "methods_and_checks": ["Plane-wave PAW DFT in VASP 6.6.1, as the difference of total energies with and without a core hole, corrected on a surface for the hole's periodic images. Each functional takes the same structure, which r²SCAN+rVV10 in our DFT code relaxed, mostly from a learned potential's proposal. Each element's binding energies are tied to one measured line, so the functionals' agreement on their size shows little, and it's their changes between members that test them. The runs have a frozen core, and on our test molecules r²SCAN's 2p shifts of Al, Si, P and S were on average 6 to 7% larger than all-electron PySCF's, by up to 0.6 eV, and some metals' were off by as large a share or more. A small shift whose initial- and final-state parts nearly cancel can be off by a larger one. A member with unlike atoms of an element gives the sort that its note names. Unless the quantity names an element, that atom can be of another element from one member to the next, as the one that binds comes first. Outside metals each face has its own zero, its vacuum level, so a change of binding energy between faces includes that of their potentials, and spectra wouldn't show it as it stands. Members can differ in their site and coverage, and their own records have the known errors."], "members": [{"member": "ZrCp(NMe2)3", "note": "2p3/2 of surface Cu bonded to 9 Cu, and to N of the species; its sort is unchecked against measurements", "r²SCAN": -0.22, "RPBE": -0.23, "PBEsol": -0.23}, {"member": "HfCp(NMe2)3", "note": "2p3/2 of surface Cu bonded to 9 Cu, and to N of the species; its sort is unchecked against measurements", "r²SCAN": -0.22, "RPBE": -0.23, "PBEsol": -0.24}], "agreement": {"margin": 0.1, "all methods": {"on_each_member's_sign": {"agree": 2, "disagree": 0}, "on_each_pair's_order": {"agree": 0, "disagree": 0, "too_close_to_tell": 1}}, "RPBE against r²SCAN": {"on_each_member's_sign": {"agree": 2, "disagree": 0}, "on_each_pair's_order": {"agree": 0, "disagree": 0, "too_close_to_tell": 1}, "mean_difference": -0.01, "mean_absolute_difference_as_percent_of_the_mean_size": 4.5, "mean_absolute_difference_in_changes_between_members_as_percent_of_their_mean_size": null}, "PBEsol against r²SCAN": {"on_each_member's_sign": {"agree": 2, "disagree": 0}, "on_each_pair's_order": {"agree": 0, "disagree": 0, "too_close_to_tell": 1}, "mean_difference": -0.015, "mean_absolute_difference_as_percent_of_the_mean_size": 6.8, "mean_absolute_difference_in_changes_between_members_as_percent_of_their_mean_size": null}}}]}